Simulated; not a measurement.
{"formula": "Ag2SO4", "space_group": "I-42m", "property": "Raman spectrum", "method": {"name": "harmonic modes at Γ, from force constants, Born charges and Raman tensors by perturbation theory in r²SCAN, with Placzek's formula for a powder's areas at 532 nm and 300 K, off resonance", "program": "The DFT code, with our own scripts for the modes, their symmetries and their areas", "known_error": "In our tests on 40 insulators, half of 110 measured Raman lines were met within 1.4%, and nine in ten within 7%; the line of largest area was the one that is measured strongest in 8 of 10 crystals (whose spectra we took from memory), and no efficiency was set against a measured one."}, "notes": ["Strongest means of largest area. Widths aren't calculated, and a narrow line may stand taller.", "Only a few kinds of bond are examined in naming a mode's motion, so it may also stretch others.", "Stability away from Γ wasn't calculated.", "The remaining notes are on the crystal's structure and ground state.", "r²SCAN puts Cu's and Ag's filled d levels too high, so such a compound's gap is typically 0.8 to 1.5 eV too narrow, and can close."], "caution": "Some of these results are doubtful; see the notes after them.", "values": {"lines_allowed_by_symmetry": 12, "strongest_line_cm-1": 955, "strongest_line_percent_of_area": 64, "strongest_line_efficiency_1e-9_per_cm_per_sr": 200, "total_efficiency_1e-9_per_cm_per_sr": 320, "lines": [{"frequency_cm-1": 48, "symmetry": "B2", "area_percent_of_strongest": null, "kinetic_energy_and_motion": "O 49%, Ag 31%, S 20%; shifts SO₄ groups"}, {"frequency_cm-1": 72, "symmetry": "E", "area_percent_of_strongest": 4, "kinetic_energy_and_motion": "O 60%, Ag 35%"}, {"frequency_cm-1": 82, "symmetry": "B1", "area_percent_of_strongest": 11, "kinetic_energy_and_motion": "Ag 100%"}, {"frequency_cm-1": 109, "symmetry": "E", "area_percent_of_strongest": 3, "kinetic_energy_and_motion": "Ag 75%, O 24%"}, {"frequency_cm-1": 212, "symmetry": "E", "area_percent_of_strongest": "<1", "kinetic_energy_and_motion": "O 61%, Ag 21%, S 18%; stretches Ag–O"}, {"frequency_cm-1": 393, "symmetry": "A1", "area_percent_of_strongest": 5, "kinetic_energy_and_motion": "O 100%; bends SO₄ groups"}, {"frequency_cm-1": 491, "symmetry": "B1", "area_percent_of_strongest": 17, "kinetic_energy_and_motion": "O 100%; bends SO₄ groups"}, {"frequency_cm-1": 559, "symmetry": "B2", "area_percent_of_strongest": 1, "kinetic_energy_and_motion": "O 74%, S 26%; bends SO₄ groups"}, {"frequency_cm-1": 610, "symmetry": "E", "area_percent_of_strongest": 4, "kinetic_energy_and_motion": "O 78%, S 22%; bends SO₄ groups"}, {"frequency_cm-1": 955, "symmetry": "A1", "area_percent_of_strongest": 100, "kinetic_energy_and_motion": "O 100%; stretches S–O symmetrically"}, {"frequency_cm-1": 1012, "symmetry": "B2", "area_percent_of_strongest": 1, "kinetic_energy_and_motion": "O 56%, S 44%; stretches S–O antisymmetrically"}, {"frequency_cm-1": 1054, "symmetry": "E", "area_percent_of_strongest": 10, "kinetic_energy_and_motion": "O 56%, S 44%; stretches S–O antisymmetrically"}], "optical_modes_by_where_symmetry_allows_them": {"Raman": "2A1 + 2B1", "Raman and infrared": "3B2 + 5E", "neither Raman nor infrared": "A2"}, "mean_electronic_permittivity": 3.12}, "structure": {"cell": {"a": 5.953, "c": 5.959}, "sites": [["Ag", "4d", 0, 0.5, 0.25], ["S", "2a", 0, 0, 0], ["O", "8i", 0.1459, 0.1459, 0.141]], "relaxed_in": "r²SCAN", "starting_structure": "a calculated one from the Alexandria database"}, "ground_state": {"method": "r²SCAN", "program": "dft", "energy_above_hull_meV_per_atom": 26, "magnetic_order": "none"}, "notes_on_the_results": {"notes": ["Its lines under 50 cm⁻¹ aren't counted among the strongest, in the shares or in the efficiencies. They lie close to the laser's own line, and their areas go nearly as the inverse square of an unsure frequency. As calculated, and in percent of the strongest line above 50 cm⁻¹, the area is 1 at 48 cm⁻¹.", "In the vibration at 955 cm⁻¹, with the largest move of an atom taken as 0.1 Å, the first-order changes of length include +0.10 Å for S–O (1.49 Å long) and −0.05 Å for Ag–O (2.37 Å long).", "With a least direct gap of only 2.33 eV in r²SCAN, the Raman strengths are rough, and in our test a gap of 1.2 eV gave ZnO the wrong strongest line. They grow fast as a gap narrows, so any error in the gap shows in them, and a laser of 2.33 eV that is near the real gap, or above it, gives other strengths, by resonance.", "Polar modes are given at their transverse frequencies, with only the Raman area that is scattered within about 15 cm⁻¹ of those. Their longitudinal and oblique waves scatter at other frequencies, up to 1125 cm⁻¹, and are left out of the lines, the total and the shares.", "The remaining notes are on the crystal's structure and ground state.", "The crystal lies 26 meV per atom above another structure of this formula, one from the Materials Project in space group Fddd."]}, "run_times": {"this_property": ["r²SCAN DFPT Γ-point phonons, permittivity and Born charges with their ground state (7 atoms, 192 k-points, further k-points of its own for the field's response): 25 s on 16 vCPUs (Intel Xeon).", "r²SCAN DFPT Raman tensors and χ⁽²⁾ with their ground state (7 atoms, 5×5×5 k-mesh, further k-points of its own for the field's response): 25 s on 16 vCPUs (AMD EPYC).", "Together these used 13 vCPU-minutes."]}}